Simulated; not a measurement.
{"material": "amorphous Ti₉₂La₈ oxide", "family": "amorphous high-κ oxides", "design": {"base": "Ti", "second": "La", "second_percent": 8, "third": null, "third_percent": 0, "fourth": null, "fourth_percent": 0, "nitrogen": 0}, "nominal_atomic_percent": {"La": 2.7, "O": 66.22, "Ti": 31.08}, "method": "One cell of this glass, which learned potentials quenched from the melt and DFT then relaxed. One cell's values scatter about the glass's. Springs kept the hot anions from pairing. So fast a quench leaves more disorder than a real glass has, and the composition may really crystallise or unmix. VASP then calculated the cells in r²SCAN+rVV10 at one k-point, without spin. A cell counts as relaxed if no force is over 0.15 eV/Å. A learned potential proposes how the ions follow a strain or a field, and directions in which it slides are pinned. That can leave one cell's modulus a fifth too high. The moduli are Voigt's averages, an upper bound. Neighbours are counted within 1.32 times the cation's usual distance to its three nearest anions, and their means are over the cations. The mean bond length averages each kind of bond's median. The formation energy is from the elements' crystals and molecules, whose runs had their own cutoff and k-meshes, with no correction. The electrons' responses are plain r²SCAN's. The spectrum is of independent electrons on a finer mesh, with the empty bands raised by HSE06's shift. Tauc's line is fitted where α is 30,000 to 200,000 per cm, and no gap is given where it ends well below the cells' lowest transitions. The index is at 633 nm, from ε∞ in a finite field, with that spectrum's dispersion.", "check_against_measurements": {"summary": "Against measurements on dense films and bulk glasses of oxides and oxynitrides, this method's mean error, and its root-mean-square error in a change, were: density 1% low and 5% (45 cases); Young's modulus 18% low and 21% (29 cases); index 1% high and 3% (34 cases); dielectric constant κ 3% low and 37% (76 cases); Tauc gap 13% low and 23% (31 cases, and 1 with no value). Over amorphous materials of all sorts, they were 1% high and 2% for 50 bond lengths, and 1% high and 13% for 53 coordination numbers. No formation energy or thermal conductivity was compared.", "properties": {"density": {"bar": "met", "least_change_taken_as_resolved": "12%"}, "Young's modulus": {"bar": "missed, with an error in a change of 21% (23% among films), against a bar of 11% and 64% for predicting no change", "least_change_taken_as_resolved": "26%"}, "refractive index": {"bar": "missed, with an error in a change of 4.1% among films, against a bar of 3.5% and 19% for predicting no change", "least_change_taken_as_resolved": "7%"}, "dielectric constant κ": {"bar": "missed, with an error in a change of 37% (45% among films), against a bar of 15% and 90% for predicting no change", "least_change_taken_as_resolved": "57%"}, "Tauc gap": {"bar": "missed, with an error in a change of 23%, against a bar of 9% and 39% for predicting no change", "least_change_taken_as_resolved": "26%"}, "mean bond length": {"bar": "missed, with an error in a change of 2.7% among films, against a bar of 2% and 22% for predicting no change", "least_change_taken_as_resolved": "4%"}, "mean coordination number": {"bar": "missed, with an error in a change of 13% (15% among films), against a bar of 10% and 69% for predicting no change", "least_change_taken_as_resolved": "17%"}}}, "atoms_in_the_cell": {"La": 4, "O": 66, "Ti": 30}, "density_g_per_cm3": 4.307, "youngs_modulus_gpa": 131.528, "mean_coordination": 6.088, "mean_bond_length_angstrom": 2.052, "formation_energy_ev_per_atom": -3.375, "static_dielectric_constant": 32.597, "refractive_index": 2.379, "tauc_gap_ev": 4.001, "bulk_modulus_gpa": 113.293, "shear_modulus_gpa": 50.336, "electronic_dielectric_constant": 5.332, "hse06_gap_between_levels_at_gamma_ev": 3.897, "failures": [], "structure_from_the_learned_potential": {"cubic_cell_side_angstrom": 10.551, "positions_angstrom": {"La": [[6.235, 5.997, 1.55], [8.187, 0.859, 4.062], [0.752, 3.106, 4.907], [10.489, 3.871, 1.468]], "O": [[4.068, 5.491, 10.501], [6.444, 2.13, 5.343], [10.229, 9.968, 3.739], [1.014, 6.722, 9.14], [4.532, 2.536, 1.608], [10.341, 7.007, 2.812], [3.249, 7.501, 2.615], [6.401, 9.712, 4.401], [2.148, 3.303, 0.169], [2.186, 10.181, 6.844], [3.779, 2.661, 9.102], [5.267, 7.109, 4.02], [7.144, 1.539, 7.946], [6.761, 0.704, 2.041], [2.235, 3.111, 2.785], [3.632, 7.874, 8.2], [5.77, 9.942, 8.205], [7.235, 4.7, 5.812], [1.629, 8.365, 4.505], [4.568, 0.887, 6.661], [2.186, 5.684, 4.396], [6.257, 4.003, 10.372], [8.817, 8.189, 4.465], [0.387, 1.433, 0.441], [1.15, 9.043, 1.747], [7.52, 8.522, 2.341], [1.746, 5.522, 1.669], [3.557, 0.264, 9.15], [0.879, 9.739, 9.437], [8.247, 4.09, 7.975], [0.203, 1.049, 6.084], [9.831, 4.516, 3.685], [8.456, 8.527, 8.174], [9.415, 6.416, 6.833], [7.818, 9.958, 10.163], [5.951, 5.759, 8.238], [9.4, 10.364, 1.545], [4.413, 4.936, 2.616], [8.383, 5.131, 0.925], [3.887, 10.121, 3.235], [5.506, 3.221, 7.562], [0.731, 4.349, 7.28], [5.884, 1.308, 10.25], [8.453, 6.148, 9.101], [7.492, 6.053, 3.549], [4.889, 9.296, 0.97], [10.133, 4.303, 9.7], [4.631, 4.504, 5.306], [2.78, 2.908, 6.344], [0.032, 9.136, 6.584], [9.65, 7.944, 0.489], [2.714, 7.96, 0.1], [7.276, 3.32, 2.746], [4.263, 1.743, 4.298], [6.655, 7.717, 0.035], [8.12, 10.101, 6.295], [1.749, 0.761, 3.863], [7.083, 7.394, 6.149], [10.171, 1.947, 2.953], [1.377, 1.813, 8.528], [8.372, 2.432, 0.216], [3.223, 5.059, 8.216], [9.423, 0.618, 8.612], [2.545, 0.577, 1.284], [8.866, 2.794, 5.402], [4.237, 9.028, 5.827]], "Ti": [[5.201, 1.359, 8.536], [0.886, 8.371, 10.482], [6.321, 2.298, 1.168], [9.262, 0.835, 10.458], [10.312, 5.511, 8.329], [8.075, 4.387, 4.03], [0.517, 0.302, 7.675], [9.502, 8.554, 2.59], [2.419, 1.474, 10.071], [2.965, 6.694, 9.309], [8.18, 4.246, 9.955], [4.965, 4.488, 8.964], [0.544, 0.528, 2.26], [3.073, 4.383, 1.344], [2.263, 3.453, 7.916], [3.323, 1.623, 2.75], [1.173, 9.947, 5.107], [7.525, 5.873, 7.185], [4.054, 5.749, 4.184], [7.582, 10.275, 8.01], [8.254, 7.852, 9.862], [7.561, 2.916, 6.678], [4.812, 10.406, 4.866], [9.033, 8.308, 6.316], [6.908, 7.806, 4.34], [3.847, 9.6, 7.538], [1.576, 6.957, 3.249], [3.265, 9.105, 1.782], [6.629, 9.625, 1.064], [4.73, 2.75, 5.815]]}}, "structure_relaxed_by_dft": {"cubic_cell_side_angstrom": 10.552, "positions_angstrom": {"La": [[6.265, 5.962, 1.585], [8.211, 0.84, 4.084], [0.767, 3.105, 4.9], [10.484, 3.845, 1.452]], "O": [[4.063, 5.486, 10.514], [6.458, 2.153, 5.338], [10.25, 9.97, 3.735], [1.015, 6.719, 9.135], [4.55, 2.535, 1.617], [10.35, 7.032, 2.794], [3.21, 7.508, 2.645], [6.386, 9.722, 4.405], [2.148, 3.298, 0.157], [2.196, 10.197, 6.834], [3.787, 2.666, 9.095], [5.296, 7.087, 3.948], [7.154, 1.541, 7.936], [6.768, 0.706, 2.048], [2.236, 3.099, 2.771], [3.632, 7.879, 8.213], [5.767, 9.93, 8.209], [7.247, 4.7, 5.813], [1.621, 8.353, 4.515], [4.585, 0.89, 6.666], [2.181, 5.647, 4.417], [6.271, 4.013, 10.365], [8.804, 8.221, 4.464], [0.384, 1.412, 0.442], [1.147, 9.096, 1.715], [7.506, 8.532, 2.346], [1.731, 5.518, 1.659], [3.549, 0.273, 9.138], [0.891, 9.719, 9.407], [8.272, 4.105, 7.964], [0.197, 1.038, 6.073], [9.846, 4.52, 3.678], [8.428, 8.518, 8.163], [9.415, 6.434, 6.837], [7.804, 9.954, 10.156], [5.949, 5.758, 8.231], [9.379, 10.369, 1.566], [4.384, 4.937, 2.625], [8.414, 5.137, 0.911], [3.875, 10.114, 3.239], [5.519, 3.22, 7.571], [0.727, 4.343, 7.267], [5.889, 1.31, 10.248], [8.449, 6.144, 9.098], [7.541, 6.056, 3.56], [4.868, 9.316, 0.974], [10.14, 4.298, 9.682], [4.637, 4.506, 5.307], [2.791, 2.91, 6.361], [0.038, 9.136, 6.583], [9.64, 7.968, 0.476], [2.704, 7.941, 0.12], [7.248, 3.368, 2.715], [4.257, 1.739, 4.313], [6.647, 7.709, 0.053], [8.124, 10.107, 6.296], [1.751, 0.757, 3.857], [7.085, 7.398, 6.133], [10.16, 1.949, 2.954], [1.368, 1.812, 8.532], [8.369, 2.428, 0.229], [3.221, 5.058, 8.231], [9.433, 0.594, 8.631], [2.553, 0.591, 1.285], [8.879, 2.792, 5.395], [4.242, 9.014, 5.843]], "Ti": [[5.206, 1.375, 8.551], [0.88, 8.372, 10.483], [6.344, 2.297, 1.189], [9.247, 0.822, 10.478], [10.314, 5.512, 8.319], [8.092, 4.39, 4.026], [0.518, 0.299, 7.674], [9.487, 8.572, 2.593], [2.415, 1.477, 10.078], [2.957, 6.693, 9.315], [8.183, 4.251, 9.946], [4.959, 4.485, 8.967], [0.553, 0.534, 2.277], [3.067, 4.399, 1.334], [2.25, 3.456, 7.923], [3.34, 1.63, 2.746], [1.201, 9.949, 5.126], [7.512, 5.887, 7.185], [4.052, 5.752, 4.194], [7.585, 10.282, 8.008], [8.238, 7.851, 9.859], [7.581, 2.924, 6.675], [4.793, 10.396, 4.874], [9.044, 8.307, 6.32], [6.903, 7.831, 4.335], [3.878, 9.601, 7.562], [1.562, 6.932, 3.286], [3.237, 9.107, 1.789], [6.609, 9.621, 1.054], [4.742, 2.743, 5.819]]}}, "run_times": ["melt and quench on the learned potential PET-MAD-S 1.6 (with VASP's single points, to correct its pressure), 6 runs (98 to 101 atoms): 5,655 to 8,826 s each on 4 vCPUs (AMD EPYC, Intel Xeon).", "r²SCAN+rVV10 relaxation in VASP, 6 runs (98 to 101 atoms): 497 to 6,411 s each on 16 vCPUs (AMD EPYC, Intel Xeon).", "r²SCAN response to a field in VASP, 4 runs (98 to 101 atoms): 1,534 to 3,103 s each on 16 vCPUs (AMD EPYC, Intel Xeon).", "r²SCAN+rVV10 force constants in VASP, 4 runs (98 to 101 atoms): 761 to 1,482 s each on 16 vCPUs (AMD EPYC, Intel Xeon).", "r²SCAN+rVV10 elastic constants in VASP, 6 runs (98 to 101 atoms): 1,122 to 4,614 s each on 16 vCPUs (AMD EPYC, Intel Xeon).", "HSE06 levels in VASP, 4 runs (98 to 101 atoms): 233 to 384 s each on 16 vCPUs (AMD EPYC, Intel Xeon).", "r²SCAN optical spectrum in VASP, 4 runs (98 to 101 atoms): 705 to 1,326 s each on 16 vCPUs (AMD EPYC, Intel Xeon)."]}